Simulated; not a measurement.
{"material": "amorphous SiO₂/largely crystalline HfO₂ with an oxide layer of 75% Ag and 25% Ti", "family": "dipole layers between amorphous silica and largely crystalline hafnia", "design": {"dopant": "Ag", "codopant": "Ti", "share": 25}, "added_cations_1e14_per_cm2": {"Ag": 5.44, "Ti": 1.81}, "method": "Learned potentials made this structure. NEP89 quenched the two films, and PET-MAD relaxed them, and then, with every mass set to 25 u, melted the middle of the stack at 5000 K, held it at 3200 K for 4.5 ps, cooled it to 1400 K in 9 ps and then to 100 K, and relaxed it. r²SCAN at 500 eV (PAW, Γ point, dipole correction) then relaxed it for up to 12 steps, towards 0.12 eV/Å. Atoms tagged 0 stayed where the potentials put them, and those tagged 2 moved as one body. The undoped stacks' and crystalline oxides' values were calculated beforehand in the DFT code, with the same PAW files. A threshold shift is the vacuum step of a blank, which is the same stack with a layer of HfO₂, less this stack's.", "check_against_measurements": "This method missed its check: for six elements, differences between mean shifts were 0.32 V off, where 0.25 was allowed and predicting no change gives 0.44. That supports a large change's direction, and not its size. The other quantities are unchecked. No measured shift was compared for Ag. Measured with Ti alone, in other stacks: about +0.25 V for 1 nm of its oxide (Maeng et al., Applied Physics Letters 96, 082905, 2010).", "limits": "There is no silicon channel, gate metal or fixed charge, and the layer was put at the interface by hand. The potentials have no explicit long-range electrostatics. PET-MAD's energies favour large dipoles more than r²SCAN's do, so it probably exaggerates differences between layers. The slab's free faces can set its gap. The melt's height is fixed by an assumed volume for each oxide, which the added thickness mostly repeats.", "note": "This is one small glass. Its step scatters from glass to glass by 0.6 to 1.2 V, depending on the layer, so only the mean of many is a prediction. A state's shares are as the DFT code divides it among the atoms, and another division would give other shares.", "zero_of_the_shifts": "The blank only adds HfO₂ to HfO₂, which should shift nothing, yet its vacuum step lies 0.26 ± 0.05 V from that of the stack with no layer, for an unknown cause. So the zero of these shifts is unsure by about that much, and those from the blank were mostly more negative than the measured ones.", "threshold_shift_of_all_cells_V": {"mean": -0.882, "standard_error": 0.079, "cells": 122, "mean_from_the_stack_with_no_layer": -0.603}, "r2SCAN": {"vacuum_step_hafnia_less_silica_eV": -1.425, "slab_gap_eV": 2.424, "highest_filled_state_shares": {"O": 0.34, "Si": 0.02, "Hf": 0.0, "Ag": 0.63, "Ti": 0.0}, "lowest_empty_state_shares": {"O": 0.19, "Si": 0.0, "Hf": 0.03, "Ag": 0.02, "Ti": 0.75}, "threshold_shift_V": 0.691, "largest_force_left_eV_per_angstrom": 0.117, "dopants": {"Ag": {"effective_coordination_number": 2.49, "oxygen_bond_angstrom": 2.244, "share_of_its_oxygens_on_Si": 0.58, "share_of_its_oxygens_on_Hf": 0.58}, "Ti": {"effective_coordination_number": 4.4, "oxygen_bond_angstrom": 1.878, "share_of_its_oxygens_on_Si": 0.12, "share_of_its_oxygens_on_Hf": 0.88}}, "Si_O_Si_bridges": 44, "oxygens_on_one_Si": 8, "O_O_bonds": 0}, "structure_from_the_learned_potentials": {"cell_angstrom": [10.5, 10.5, 29.0], "elements": "O O Si O O O O O O O Si O O O Si Si O O Si Si O O Si Si O O Si O Si Si O Si Si Si Si Si O Si Si O Si O Si O O O O O Si O O O O O O Si O O O O O O O Si O O Si O O O O O O Hf Hf Hf O O O Hf O O O O O Hf O O O Hf Hf Hf O O O Hf O O O O O Hf O O O O O O O Hf O O O O Hf O Hf O O Hf Hf O O O Hf O O O O O Hf O Hf Hf Hf Hf O Hf O O O Hf O Hf Ag O O Ti Ag Ag Ag O O Ag Ag O O O Ti", "tags": "101000101101001011110110100000111000111111111010111100001000001000010111221122212111221111121222212112122121221211111212211122222221111211122221111111111111111", "positions_angstrom": [[8.517, 8.73, 10.304], [10.096, 2.97, 6.328], [3.897, 9.988, 13.095], [10.276, 7.886, 8.452], [8.275, 9.634, 7.808], [0.673, 5.413, 7.57], [2.06, 4.017, 9.341], [6.567, 9.819, 5.663], [1.148, 6.315, 10.016], [4.087, 1.111, 13.223], [7.968, 6.648, 6.677], [6.427, 5.666, 15.419], [10.433, 0.871, 7.873], [6.603, 4.826, 8.669], [7.611, 6.75, 15.099], [10.237, 1.318, 6.318], [5.004, 3.499, 12.993], [1.295, 5.608, 12.557], [8.808, 4.344, 14.386], [1.642, 6.77, 11.483], [8.426, 7.992, 5.822], [3.324, 2.506, 11.167], [6.56, 3.244, 12.452], [3.906, 7.888, 8.227], [3.237, 7.027, 11.621], [9.047, 0.356, 5.694], [1.273, 0.52, 8.704], [5.052, 3.951, 6.848], [8.095, 9.594, 6.195], [8.754, 8.41, 8.76], [6.847, 4.343, 11.27], [4.572, 7.804, 11.102], [3.49, 3.423, 9.867], [2.573, 0.771, 6.164], [4.541, 2.48, 7.299], [5.128, 10.182, 6.328], [4.881, 9.037, 12.136], [0.939, 4.035, 12.702], [1.089, 9.694, 11.488], [8.747, 7.143, 16.179], [5.969, 5.186, 10.204], [6.836, 8.104, 14.69], [3.67, 2.589, 12.728], [4.424, 4.687, 10.215], [2.237, 3.206, 13.303], [2.347, 10.496, 7.6], [7.624, 3.528, 13.656], [4.578, 6.407, 8.078], [0.577, 3.325, 9.697], [0.282, 3.584, 11.275], [5.809, 6.734, 10.816], [10.281, 3.861, 13.831], [7.896, 7.128, 8.246], [5.435, 1.147, 7.01], [3.135, 2.264, 6.502], [9.962, 4.317, 7.291], [8.84, 4.059, 15.964], [4.354, 2.448, 8.905], [2.32, 7.533, 7.989], [6.473, 6.124, 6.32], [8.878, 5.3, 6.567], [1.109, 0.936, 5.483], [4.186, 8.487, 9.69], [0.96, 6.769, 8.464], [9.624, 3.639, 8.737], [4.681, 8.892, 7.214], [5.628, 5.337, 7.471], [1.201, 1.835, 9.621], [3.78, 10.468, 5.404], [10.391, 0.154, 11.892], [4.716, 9.539, 17.827], [1.367, 9.863, 9.871], [5.783, 5.684, 21.585], [7.038, 2.182, 23.166], [8.849, 4.122, 18.017], [5.916, 2.144, 19.522], [8.506, 5.686, 21.772], [5.784, 2.183, 21.584], [5.746, 0.433, 23.541], [6.052, 9.191, 19.385], [5.744, 7.439, 23.541], [1.889, 0.496, 19.771], [4.618, 0.388, 19.97], [10.144, 5.723, 18.013], [0.491, 3.935, 23.533], [9.622, 7.434, 22.059], [9.917, 7.471, 19.925], [9.781, 9.213, 17.955], [4.641, 3.932, 19.955], [3.266, 0.488, 18.354], [8.477, 0.255, 17.414], [7.04, 9.181, 23.166], [2.196, 9.215, 17.928], [3.258, 2.185, 21.78], [5.786, 9.18, 21.583], [9.621, 3.934, 22.058], [0.492, 0.434, 23.534], [7.148, 7.454, 19.76], [8.508, 9.184, 21.772], [4.582, 2.125, 18.009], [4.235, 9.541, 14.615], [4.37, 7.437, 22.071], [5.068, 5.13, 17.867], [8.188, 7.433, 23.589], [2.933, 3.935, 23.593], [7.572, 5.706, 18.047], [5.745, 3.937, 23.541], [7.211, 8.838, 17.659], [8.185, 3.934, 23.585], [1.783, 9.183, 23.166], [9.889, 3.928, 19.885], [0.491, 7.434, 23.534], [6.858, 0.288, 16.087], [9.652, 0.545, 15.824], [6.156, 5.573, 19.487], [9.45, 2.112, 18.003], [0.537, 2.128, 19.425], [0.534, 5.678, 21.577], [7.192, 3.664, 19.283], [1.784, 5.682, 23.165], [7.04, 5.684, 23.166], [1.927, 7.572, 19.751], [2.424, 9.877, 12.429], [7.093, 0.545, 19.07], [9.621, 0.435, 22.06], [3.256, 9.187, 21.78], [2.932, 0.435, 23.596], [3.257, 5.686, 21.779], [0.531, 2.182, 21.578], [8.187, 0.433, 23.588], [4.372, 0.435, 22.072], [9.911, 0.42, 19.971], [8.656, 7.404, 18.266], [0.676, 9.265, 19.478], [5.659, 9.156, 15.966], [4.372, 3.937, 22.069], [6.77, 1.715, 12.038], [3.356, 3.838, 18.103], [3.502, 4.33, 16.087], [0.533, 9.18, 21.578], [8.504, 2.184, 21.772], [1.785, 2.184, 23.165], [2.93, 7.435, 23.594], [0.953, 5.724, 19.507], [10.024, 8.795, 15.429], [4.329, 7.376, 16.543], [0.763, 8.097, 11.812], [4.744, 5.631, 16.158], [0.714, 2.28, 15.804], [8.604, 7.374, 12.026], [7.878, 0.068, 11.242], [2.002, 2.062, 17.718], [2.573, 5.897, 18.126], [6.981, 0.88, 14.049], [9.934, 0.458, 13.823], [8.528, 5.947, 13.937], [1.86, 3.86, 19.502], [4.614, 7.472, 19.66], [3.241, 7.626, 18.34]]}, "structure_after_r2SCAN": {"cell_angstrom": [10.5, 10.5, 29.0], "elements": "O O Si O O O O O O O Si O O O Si Si O O Si Si O O Si Si O O Si O Si Si O Si Si Si Si Si O Si Si O Si O Si O O O O O Si O O O O O O Si O O O O O O O Si O O Si O O O O O O Hf Hf Hf O O O Hf O O O O O Hf O O O Hf Hf Hf O O O Hf O O O O O Hf O O O O O O O Hf O O O O Hf O Hf O O Hf Hf O O O Hf O O O O O Hf O Hf Hf Hf Hf O Hf O O O Hf O Hf Ag O O Ti Ag Ag Ag O O Ag Ag O O O Ti", "tags": "101000101101001011110110100000111000111111111010111100001000001000010111221122212111221111121222212112122121221211111212211122222221111211122221111111111111111", "positions_angstrom": [[8.504, 8.724, 10.301], [10.096, 2.97, 6.328], [3.758, 9.996, 13.036], [10.276, 7.886, 8.452], [8.275, 9.634, 7.808], [0.673, 5.413, 7.57], [2.039, 3.987, 9.293], [6.567, 9.819, 5.663], [1.152, 6.304, 10.011], [3.993, 1.104, 13.221], [7.968, 6.648, 6.677], [6.128, 5.42, 15.204], [10.433, 0.871, 7.873], [6.603, 4.826, 8.669], [7.277, 6.534, 14.903], [10.237, 1.318, 6.318], [4.941, 3.483, 12.975], [1.255, 5.624, 12.556], [8.668, 4.225, 14.234], [1.6, 6.787, 11.482], [8.426, 7.992, 5.822], [3.291, 2.509, 11.142], [6.452, 3.161, 12.344], [3.906, 7.888, 8.227], [3.194, 7.049, 11.634], [9.047, 0.356, 5.694], [1.273, 0.52, 8.704], [5.052, 3.951, 6.848], [8.095, 9.594, 6.195], [8.754, 8.41, 8.76], [6.785, 4.331, 11.253], [4.532, 7.815, 11.105], [3.468, 3.422, 9.845], [2.573, 0.771, 6.164], [4.541, 2.48, 7.299], [5.128, 10.182, 6.328], [4.803, 9.073, 12.119], [0.891, 4.052, 12.674], [0.989, 9.693, 11.416], [8.398, 6.958, 15.989], [5.93, 5.194, 10.192], [6.492, 7.884, 14.495], [3.602, 2.582, 12.707], [4.383, 4.701, 10.187], [2.17, 3.204, 13.255], [2.347, 10.496, 7.6], [7.61, 3.277, 13.487], [4.578, 6.407, 8.078], [0.564, 3.308, 9.683], [0.253, 3.607, 11.244], [5.767, 6.738, 10.829], [10.204, 3.882, 13.773], [7.896, 7.128, 8.246], [5.435, 1.147, 7.01], [3.135, 2.264, 6.502], [9.962, 4.317, 7.291], [8.624, 3.924, 15.804], [4.354, 2.448, 8.905], [2.32, 7.533, 7.989], [6.473, 6.124, 6.32], [8.878, 5.3, 6.567], [1.109, 0.936, 5.483], [4.17, 8.49, 9.687], [0.96, 6.769, 8.464], [9.624, 3.639, 8.737], [4.681, 8.892, 7.214], [5.628, 5.337, 7.471], [1.182, 1.812, 9.648], [3.78, 10.468, 5.404], [10.294, 0.176, 11.77], [4.387, 9.346, 17.631], [1.315, 9.825, 9.817], [5.445, 5.504, 21.359], [6.7, 2.002, 22.941], [8.512, 3.953, 17.839], [5.57, 1.963, 19.296], [8.168, 5.506, 21.546], [5.446, 2.003, 21.359], [5.408, 0.253, 23.316], [5.724, 9.018, 19.18], [5.406, 7.259, 23.315], [1.554, 0.314, 19.542], [4.271, 0.217, 19.749], [9.806, 5.556, 17.818], [0.153, 3.755, 23.307], [9.284, 7.255, 21.834], [9.597, 7.295, 19.714], [9.462, 9.012, 17.73], [4.294, 3.754, 19.73], [2.931, 0.305, 18.125], [8.183, 0.074, 17.231], [6.702, 9.001, 22.941], [1.865, 9.026, 17.712], [2.92, 2.005, 21.555], [5.448, 9.0, 21.357], [9.282, 3.754, 21.833], [0.154, 0.254, 23.308], [6.818, 7.28, 19.562], [8.17, 9.004, 21.547], [4.246, 1.946, 17.78], [3.938, 9.477, 14.551], [4.032, 7.257, 21.845], [4.738, 4.935, 17.635], [7.849, 7.253, 23.364], [2.594, 3.755, 23.367], [7.233, 5.53, 17.843], [5.406, 3.757, 23.316], [6.884, 8.658, 17.466], [7.847, 3.755, 23.359], [1.445, 9.003, 22.941], [9.557, 3.753, 19.673], [0.152, 7.254, 23.308], [6.566, 0.115, 15.896], [9.328, 0.359, 15.642], [5.804, 5.402, 19.261], [9.126, 1.941, 17.799], [0.212, 1.95, 19.198], [0.196, 5.499, 21.351], [6.841, 3.48, 19.062], [1.446, 5.502, 22.939], [6.701, 5.505, 22.94], [1.613, 7.399, 19.55], [2.321, 9.935, 12.321], [6.75, 0.369, 18.86], [9.283, 0.255, 21.835], [2.918, 9.007, 21.555], [2.593, 0.255, 23.37], [2.918, 5.506, 21.553], [0.192, 2.002, 21.353], [7.849, 0.253, 23.362], [4.034, 0.255, 21.846], [9.57, 0.232, 19.731], [8.326, 7.223, 18.064], [0.35, 9.078, 19.25], [5.389, 8.983, 15.811], [4.034, 3.757, 21.844], [6.512, 1.656, 11.825], [3.022, 3.656, 17.868], [3.164, 4.156, 15.872], [0.195, 9.0, 21.353], [8.166, 2.004, 21.547], [1.447, 2.004, 22.939], [2.592, 7.255, 23.368], [0.629, 5.557, 19.287], [9.551, 8.58, 15.036], [4.023, 7.176, 16.342], [0.696, 8.102, 11.794], [4.425, 5.442, 15.923], [0.359, 2.182, 15.611], [8.524, 7.363, 12.008], [7.749, 0.077, 11.109], [1.665, 1.882, 17.51], [2.226, 5.727, 17.9], [6.821, 0.69, 13.831], [9.728, 0.371, 13.67], [8.259, 5.786, 13.759], [1.522, 3.69, 19.269], [4.288, 7.27, 19.433], [2.911, 7.444, 18.122]]}, "run_times": ["melt and quench of 2 cells with the learned potential PET-MAD, 64 runs (159 atoms): 2,038 to 5,096 s each on 4 vCPUs (AMD EPYC, Intel Xeon).", "r²SCAN relaxation, 122 runs (159 atoms): 91 to 1,051 s each on 16 vCPUs (AMD EPYC, Intel Xeon).", "HSE06 single point, 4 runs (159 atoms): 439 to 852 s each on 16 vCPUs (AMD EPYC, Intel Xeon)."]}